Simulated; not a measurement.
{"material": "amorphous Lu₀.₆Y₀.₄O₁.₂₉N₀.₁₄ on 4H-SiC", "family": "amorphous insulators on GaN and silicon carbide", "design": {"channel": "4H-SiC", "host": "Lu", "guest": "Y", "share": 0.4, "nitrogen": 0.1}, "what": "one cell of amorphous Lu₀.₆Y₀.₄O₁.₂₉N₀.₁₄", "formula": "Lu24Y16N6O51", "method": "Quenched from the melt with the learned potential PET-MAD, which also gave the vibrations, and relaxed with its cell in r²SCAN (our DFT code). The gap with vibrations is from one snapshot, so its difference from the gap at rest is noisy. A gap is at Γ. It passes over one filled level for every 20 anions, and up to as many empty ones that are spread over fewer than ten atoms. The optical permittivity is from r²SCAN in VASP.", "check_against_measurements": {"summary": "Barriers for holes were compared with 18 photoemission values from three groups, mostly of simple oxides on GaN. A change of insulator within one group's values was 0.63 eV off, against 1.03 eV for predicting no change, but among the metal oxides alone it was hardly better than predicting no change. Barriers for electrons failed the same check (1.6 eV off, no better than no change), and oxynitrides, the interface's own dipole and the other properties are unchecked.", "properties": {"barrier for holes": {"bar": "missed, with an error in a change of 0.63 eV, where 0.5 was allowed and predicting no change gives 1.03", "least_change_taken_as_resolved": "0.65 eV"}}, "failed": {"barrier for electrons": "an error in a change of 1.63 eV, against a bar of 0.50 and 1.60 for predicting no change"}}, "known_limit": "Against 12 measured cases on GaN and SiC, ten of this method's conduction edges were within about 0.8 eV, as often high as low. MgO's was about 3 eV too low, and that of an oxide of Al and Ti 1.5 eV too high. So a change in the barrier for electrons between insulators was no better than predicting none.", "caveats": ["By our own rule, a cell is partly crystallised if its cations' strongest Bragg peak is over half a perfect crystal's. Glassy ones have 0.15 to 0.4 of it, and some lie between.", "The hybrid's gaps of these glasses can miss those of real films by about 2 eV either way. Silica's is 9.9 eV against a measured 8.9 (Afanas'ev and Stesmans, 2000), and MgO's barriers on GaN are 2.3 eV for holes and 0.1 for electrons, against a measured 1.2 and 2.8 (Supardan and colleagues, 2019)."], "quench_ps": 13.8, "partly_crystallised": true, "density_g_cm3": 7.442, "optical_permittivity_zz": 3.985, "gap_ev": {"r2scan": 2.986, "hse06": 3.878, "dielectric_dependent_pbe0": 4.606, "dielectric_dependent_pbe0_with_vibrations": 4.207}, "cations": {"Lu": {"anions_around": 5.708, "median_bond_angstrom": 2.212}, "Y": {"anions_around": 5.812, "median_bond_angstrom": 2.284}}, "largest_force_left_ev_angstrom": 0.048, "structure_from_learned_potential": {"lattice_angstrom": [[11.325, 0.0, 0.0], [0.0, 11.325, 0.0], [0.0, 0.0, 11.325]], "sites_fractional": [["Lu", 0.999, 0.7104, 0.4948], ["O", 0.4292, 0.6391, 0.9727], ["Lu", 0.2875, 0.0263, 0.2175], ["O", 0.8428, 0.2459, 0.275], ["O", 0.0937, 0.037, 0.167], ["O", 0.6726, 0.2534, 0.7522], ["Lu", 0.4517, 0.3047, 0.1558], ["Lu", 0.4904, 0.5688, 0.3286], ["Lu", 0.8542, 0.1852, 0.7631], ["Lu", 0.5172, 0.0865, 0.3929], ["Lu", 0.5973, 0.6199, 0.0632], ["Y", 0.0358, 0.1937, 0.2731], ["Y", 0.6005, 0.0736, 0.7346], ["O", 0.3294, 0.1681, 0.1013], ["O", 0.3391, 0.7303, 0.543], ["O", 0.0277, 0.2563, 0.0866], ["Y", 0.6978, 0.6723, 0.5214], ["O", 0.6513, 0.7218, 0.9103], ["Lu", 0.6643, 0.3504, 0.9278], ["O", 0.8603, 0.7916, 0.587], ["O", 0.7043, 0.0793, 0.3778], ["N", 0.5366, 0.0249, 0.1935], ["O", 0.773, 0.5405, 0.6364], ["O", 0.8471, 0.9912, 0.114], ["Y", 0.2662, 0.0045, 0.8084], ["N", 0.1172, 0.8384, 0.4277], ["Lu", 0.2859, 0.5214, 0.9119], ["Y", 0.2016, 0.2746, 1.0], ["O", 0.6933, 0.6019, 0.3301], ["Y", 0.7791, 0.599, 0.8212], ["O", 0.3397, 0.9465, 0.9949], ["N", 0.1103, 0.6028, 0.6065], ["O", 0.2442, 0.109, 0.6359], ["O", 0.1977, 0.7064, 0.9053], ["O", 0.9563, 0.5127, 0.8622], ["Lu", 0.7999, 0.937, 0.466], ["O", 0.9219, 0.4904, 0.2401], ["O", 0.1941, 0.373, 0.8235], ["N", 0.8008, 0.0469, 0.6321], ["Y", 0.316, 0.7742, 0.0522], ["Lu", 0.8243, 0.2027, 0.4822], ["O", 0.4323, 0.2436, 0.3357], ["Y", 0.3161, 0.2662, 0.7116], ["O", 0.1032, 0.9054, 0.7029], ["Lu", 0.9156, 0.9, 0.7334], ["O", 0.4581, 0.713, 0.2086], ["O", 0.6276, 0.9945, 0.9113], ["Lu", 0.0366, 0.8709, 0.2475], ["O", 0.8911, 0.7685, 0.8741], ["O", 0.4206, 0.1347, 0.8267], ["Y", 0.3163, 0.5275, 0.5573], ["O", 0.6309, 0.8447, 0.4359], ["O", 0.5082, 0.0449, 0.575], ["O", 0.3653, 0.3883, 0.0138], ["O", 0.8398, 0.2717, 0.9346], ["O", 0.5987, 0.2332, 0.0624], ["O", 0.7011, 0.3423, 0.4578], ["Lu", 0.2733, 0.2737, 0.4286], ["O", 0.8821, 0.79, 0.3494], ["O", 0.6027, 0.4956, 0.8105], ["O", 0.5542, 0.4557, 0.2019], ["N", 0.7521, 0.5001, 0.0333], ["Lu", 0.9885, 0.0852, 0.0111], ["O", 0.1391, 0.1186, 0.9017], ["Lu", 0.5724, 0.8511, 0.2579], ["Lu", 0.0288, 0.6652, 0.9631], ["Y", 0.1163, 0.5213, 0.2325], ["O", 0.1576, 0.3436, 0.3003], ["Lu", 0.9262, 0.4116, 0.026], ["Y", 0.7408, 0.4153, 0.2824], ["O", 0.2037, 0.1116, 0.3718], ["Lu", 0.2837, 0.7708, 0.3698], ["O", 0.527, 0.5597, 0.5125], ["Lu", 0.4824, 0.068, 0.0073], ["O", 0.4036, 0.9222, 0.3767], ["Lu", 0.8413, 0.6683, 0.2138], ["Y", 0.0503, 0.4332, 0.687], ["O", 0.2936, 0.5702, 0.3489], ["Lu", 0.4733, 0.8607, 0.5679], ["N", 0.0207, 0.7066, 0.1469], ["O", 0.4271, 0.3496, 0.5846], ["O", 0.2299, 0.8461, 0.2056], ["O", 0.9574, 0.0673, 0.4185], ["O", 0.3824, 0.8496, 0.748], ["O", 0.8853, 0.0217, 0.869], ["Y", 0.6142, 0.4096, 0.6202], ["O", 0.197, 0.3647, 0.5751], ["O", 0.603, 0.7639, 0.6616], ["O", 0.3465, 0.5797, 0.7424], ["Lu", 0.7561, 0.8769, 0.9777], ["Y", 0.2171, 0.7388, 0.7018], ["Lu", 0.5012, 0.6847, 0.7958], ["O", 0.6992, 0.7728, 0.1352], ["Y", 0.7213, 0.1154, 0.1831], ["O", 0.1267, 0.491, 0.0437], ["O", 0.9312, 0.2847, 0.6264], ["Y", 0.1186, 0.0134, 0.5213]]}, "structure_after_r2scan": {"lattice_angstrom": [[11.15, 0.378, -0.077], [0.378, 11.614, 0.352], [-0.077, 0.352, 11.261]], "sites_fractional": [["Lu", 0.9874, 0.7055, 0.5077], ["O", 0.4367, 0.6226, 0.9766], ["Lu", 0.2833, 0.015, 0.2156], ["O", 0.8409, 0.2466, 0.2755], ["O", 0.0906, 0.0439, 0.1687], ["O", 0.6595, 0.2543, 0.7597], ["Lu", 0.4551, 0.293, 0.1647], ["Lu", 0.4787, 0.5588, 0.3204], ["Lu", 0.8458, 0.1893, 0.7608], ["Lu", 0.5135, 0.0649, 0.3913], ["Lu", 0.6119, 0.6226, 0.0681], ["Y", 0.039, 0.1969, 0.275], ["Y", 0.5941, 0.0799, 0.7303], ["O", 0.3357, 0.1598, 0.1054], ["O", 0.3413, 0.726, 0.5452], ["O", 0.0305, 0.2648, 0.0874], ["Y", 0.6961, 0.6563, 0.4935], ["O", 0.6593, 0.7131, 0.9066], ["Lu", 0.6706, 0.3575, 0.9289], ["O", 0.87, 0.8065, 0.6118], ["O", 0.7006, 0.0879, 0.3861], ["N", 0.5502, 0.0164, 0.1968], ["O", 0.8523, 0.5742, 0.5917], ["O", 0.8561, 0.9906, 0.1204], ["Y", 0.2727, 0.004, 0.805], ["N", 0.1058, 0.8364, 0.4246], ["Lu", 0.2797, 0.5203, 0.9155], ["Y", 0.2041, 0.2718, 0.0022], ["O", 0.6701, 0.612, 0.304], ["Y", 0.7903, 0.6512, 0.7711], ["O", 0.3501, 0.9425, 0.9935], ["N", 0.1197, 0.6093, 0.6185], ["O", 0.2411, 0.1228, 0.6187], ["O", 0.1965, 0.7055, 0.9088], ["O", 0.942, 0.5334, 0.8494], ["Lu", 0.7951, 0.9382, 0.4775], ["O", 0.9257, 0.5107, 0.2943], ["O", 0.1832, 0.3818, 0.8302], ["N", 0.7952, 0.0558, 0.6357], ["Y", 0.32, 0.7708, 0.0487], ["Lu", 0.8221, 0.203, 0.4824], ["O", 0.431, 0.2291, 0.3475], ["Y", 0.2912, 0.2686, 0.7164], ["O", 0.1191, 0.9167, 0.7043], ["Lu", 0.9294, 0.9206, 0.7375], ["O", 0.4522, 0.713, 0.2024], ["O", 0.6288, 0.9924, 0.9047], ["Lu", 0.0247, 0.8765, 0.2397], ["O", 0.8925, 0.7848, 0.8694], ["O", 0.4127, 0.1337, 0.8242], ["Y", 0.3023, 0.5258, 0.5613], ["O", 0.6316, 0.8445, 0.4381], ["O", 0.5062, 0.0222, 0.5782], ["O", 0.3548, 0.385, 0.0277], ["O", 0.8496, 0.275, 0.9271], ["O", 0.6001, 0.2278, 0.0571], ["O", 0.7031, 0.3551, 0.4625], ["Lu", 0.2709, 0.2568, 0.4447], ["O", 0.8643, 0.7897, 0.3594], ["O", 0.6345, 0.5001, 0.7862], ["O", 0.5488, 0.4371, 0.2135], ["N", 0.7544, 0.4789, 0.0625], ["Lu", 0.9873, 0.1034, 0.0095], ["O", 0.1434, 0.1249, 0.8988], ["Lu", 0.5728, 0.8379, 0.2566], ["Lu", 0.0254, 0.6672, 0.9666], ["Y", 0.1136, 0.5168, 0.2427], ["O", 0.1593, 0.3379, 0.3034], ["Lu", 0.93, 0.4169, 0.0043], ["Y", 0.7491, 0.4202, 0.2748], ["O", 0.2085, 0.1056, 0.3669], ["Lu", 0.2754, 0.7657, 0.3692], ["O", 0.528, 0.555, 0.5034], ["Lu", 0.4858, 0.066, 0.0087], ["O", 0.3954, 0.9109, 0.372], ["Lu", 0.8452, 0.6746, 0.2255], ["Y", 0.0234, 0.4497, 0.6728], ["O", 0.2803, 0.5725, 0.3509], ["Lu", 0.4777, 0.8443, 0.5713], ["N", 0.0112, 0.715, 0.1451], ["O", 0.4177, 0.3441, 0.5949], ["O", 0.2214, 0.8436, 0.195], ["O", 0.9587, 0.0685, 0.4234], ["O", 0.3889, 0.8367, 0.7492], ["O", 0.8904, 0.0284, 0.8763], ["Y", 0.5982, 0.3993, 0.6169], ["O", 0.1825, 0.3738, 0.5713], ["O", 0.6195, 0.7274, 0.6551], ["O", 0.354, 0.5688, 0.747], ["Lu", 0.7681, 0.8837, 0.9817], ["Y", 0.2223, 0.7401, 0.7041], ["Lu", 0.5083, 0.6623, 0.798], ["O", 0.7009, 0.7773, 0.1274], ["Y", 0.7238, 0.1133, 0.1904], ["O", 0.1107, 0.4978, 0.0464], ["O", 0.9221, 0.2872, 0.6259], ["Y", 0.1267, 0.0042, 0.512]]}, "run_times": ["r²SCAN and HSE06 on the channel's crystal in our DFT code (8 atoms): 8 s on 16 vCPUs (Intel Xeon).", "melt, quench and vibrations of the glass with PET-MAD, 6 runs (97 atoms): 1,610 to 1,893 s each on 4 vCPUs (AMD EPYC).", "r²SCAN relaxation of the glass in our DFT code, 6 runs (97 atoms): 231 to 639 s each on 16 vCPUs (AMD EPYC, Intel Xeon).", "levels of the glass in our DFT code, once with HSE06 and twice with dielectric-dependent PBE0, 6 runs (97 atoms): 412 to 849 s each on 16 vCPUs (AMD EPYC, Intel Xeon).", "melt and quench of the insulator on the channel with PET-MAD, 10 runs (272 atoms): 753 to 1,747 s each on 16 vCPUs (AMD EPYC, Intel Xeon).", "r²SCAN relaxation of the stack in our DFT code, 10 runs (368 atoms): 267 to 894 s each on 16 vCPUs (AMD EPYC, Intel Xeon)."]}